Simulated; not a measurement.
{"molecule": "SiEt", "what": "The cross section and rate for the ionisation of ethylsilicon by electrons, with its polarisability, in the gas", "formula": "C2H5Si", "ligands": {"Et": "ethyl"}, "about": "Each species is calculated as one molecule in vacuum, in its lowest form found. Molecules are chosen to fill series, and some have never been made.", "series": ["The ions of MEt, in the gas", "The ions of SiX, in the gas", "The ions of SiHₙEt, in the gas", "The ions of SiMeₙEt, in the gas", "The ions of SiEtₙ, in the gas", "The ions of SiEtFₙ, in the gas", "The ions of SiEtClₙ, in the gas", "The ions of SiEt(NMe2)ₙ, in the gas", "The ions of SiEt(OMe)ₙ, in the gas"], "method": {"structure": "The lowest form found of the neutral, a doublet, from starts that the learned potential OrbMol-v2 proposed. It was relaxed in ωB97X-D3(BJ), in PySCF.", "cross_section": "The binary-encounter-Bethe (BEB) model of Kim and Rudd (Phys. Rev. A 50, 3954), a formula with no fitted constant, on the binding and kinetic energies of Hartree–Fock orbitals from PySCF 2.15.1. Those are in def2-TZVP. The level with the largest share (96%) of the orbital that ωB97X-D3(BJ)'s ion lacks is moved to ωB97M-V's vertical ionisation energy, as is any that lies above that, and the others keep Hartree–Fock's energies, which are often too deep. The rates depend strongly on those levels, so they're rougher than the peak. It's the total over all the ions that a collision gives, but leaves out excitation followed by autoionisation. Orbitals of like energies are listed together. Atoms beyond Ne have that basis uncontracted, and SBKJC core potentials, after Huo and Kim (Chem. Phys. Lett. 319, 576). Ionisation from those cores is left out.", "on_G₀W₀'s_levels": "The same sum, on ωB97X-D3(BJ)'s orbitals in that basis, with their binding energies from PySCF's G₀W₀ (density-fitted, by analytic continuation), and with no level moved. Each estimates a band of the photoelectron spectrum, without spin–orbit coupling, though beyond about 20 eV a real band often breaks up into satellites. Levels that DFT puts deeper than 40 eV only keep DFT's energies, and are marked so. A level's make-up is Löwdin's, in the free atoms' orbitals. Each spin has levels of its own, which only roughly stand for the ion's multiplets.", "dipole_and_polarisability": "ωB97M-V without its VV10 term, in PySCF, with all electrons in x2c-TZVPPall and diffuse functions. The polarisability is the electronic part alone, from the dipole in small static fields."}, "checks_against_measurements": ["On 13 measured peak cross sections of main-group molecules (etchants, CO2 and halides of Si, Ga, Ge and Sn), BEB on Hartree–Fock's levels is off by a mean of 1.54 Å² (20.6%), and it misses the limits that were set beforehand (20% in values, 50% in their differences, and 85% of those with the right sign). Its mean signed error is -9.8%, and its largest is 3.71 Å². Its differences between related molecules are 38% off, and 10 of the 11 that are clearly not zero have the right sign. On those 13, BEB on G₀W₀'s levels is off by 22.7%, and misses the limits too. On 7 more (alcohols, oxides of nitrogen and C2H2), which are too few to judge, the two are off by 12.5% and 20.6%, or 16.1% and 19.5% with a rough value for SiMe4.", "The rates, and the cross sections away from the peak, aren't checked.", "On 240 measured photoelectron bands up to 20 eV, of 50 small closed-shell molecules with no metal (matched in order), G₀W₀ is off by a mean of 0.24 eV (1.6%) and at most 1.0 eV, which passes the limit of 3% that was set beforehand. On 58 measured first bands of closed shells, many with heavy atoms, G₀W₀ is off by a mean of 0.15 eV (1.3%) and at most 0.5 eV, which passes the limit of 3% that was set beforehand. Radicals' aren't checked.", "On 16 measured polarisabilities (of hydrides, halides, three metallocenes and OsO4), ωB97M-V is off by a mean of 0.31 Å³ (3.6%), which passes the limit of 6% that was set beforehand, as do its trends. It had no case like this one, so this counts as unchecked."], "vertical_ionisation_energy_eV": {"ωB97M-V": 6.81, "PBE0-D3(BJ)": 7.1, "r²SCAN-D4": 7.18, "B2GP-PLYP-D3(BJ)": 6.96, "CCSD(T)": 7.02}, "Hartree–Fock_orbitals_[binding_eV,kinetic_eV,electrons]": [[7.4, 12.7, 1, "moved to the ionisation energy"], [9.3, 18.5, 1], [9.9, 21.8, 1], [13.5, 26.6, 3], [14.0, 28.3, 1], [14.4, 28.4, 1], [15.0, 25.5, 1], [16.4, 22.9, 3], [17.1, 18.1, 1], [23.1, 32.1, 2], [27.8, 33.7, 2], [305.2, 435.9, 4]], "BEB_cross_section_Å²": {"8 eV": 0.337, "10 eV": 0.946, "12 eV": 1.74, "15 eV": 2.88, "20 eV": 5.08, "30 eV": 7.89, "50 eV": 9.73, "70 eV": 9.8, "100 eV": 9.15, "200 eV": 6.86, "500 eV": 3.85, "1000 eV": 2.3}, "its_peak": {"eV": 60, "Å²": 9.87}, "BEB_rate_coefficient_for_Maxwellian_electrons_m³_per_s": {"kT = 2 eV": {"value": 1.1e-15, "with_the_methods'_highest_and_lowest_ionisation_energies": [8.7e-16, 1.1e-15]}, "kT = 3 eV": {"value": 5.2e-15, "with_the_methods'_highest_and_lowest_ionisation_energies": [4.5e-15, 5.2e-15]}, "kT = 5 eV": {"value": 2.2e-14, "with_the_methods'_highest_and_lowest_ionisation_energies": [2.1e-14, 2.2e-14]}, "kT = 10 eV": {"value": 8.8e-14, "with_the_methods'_highest_and_lowest_ionisation_energies": [8.4e-14, 8.8e-14]}}, "on_G₀W₀'s_levels": {"G₀W₀_levels_[binding_eV,kinetic_eV,electrons,make-up]": [[7.2, 13.0, 1, "95% Si 3p"], [9.3, 21.0, 1, "36% Si 3p, 28% C 2p"], [9.7, 22.8, 1, "34% Si 3p, 34% C 2p"], [12.9, 27.6, 3, "53% C 2p, 39% H 1s"], [13.2, 28.6, 1, "60% C 2p, 27% H 1s"], [13.7, 27.4, 1, "64% C 2p"], [14.1, 26.3, 1, "59% C 2p"], [15.5, 22.6, 3, "62% C 2p, 25% H 1s"], [15.7, 17.9, 1, "51% C 2p, 34% Si 3s"], [20.7, 32.8, 2, "38% C 2s, 34% H 1s"], [24.3, 34.4, 2, "60% C 2s, 28% H 1s"], [279.3, 435.5, 4, "99% C 1s", "DFT's"]], "BEB_cross_section_Å²": {"8 eV": 0.206, "10 eV": 0.781, "12 eV": 1.55, "15 eV": 2.82, "20 eV": 5.27, "30 eV": 8.34, "50 eV": 10.3, "70 eV": 10.4, "100 eV": 9.66, "200 eV": 7.23, "500 eV": 4.06, "1000 eV": 2.42}, "its_peak": {"eV": 60, "Å²": 10.4}, "BEB_rate_coefficient_for_Maxwellian_electrons_m³_per_s": {"kT = 2 eV": 9e-16, "kT = 3 eV": 4.7e-15, "kT = 5 eV": 2.2e-14, "kT = 10 eV": 9.1e-14}, "agreement": "Its first level, at 7.16 eV, is 5% above ωB97M-V's vertical ionisation energy. Its peak is 6% above that on Hartree–Fock's levels, and its rate at kT = 3 eV is 8% below theirs."}, "in_ωB97M-V": {"dipole_moment_D": 1.13, "mean_polarisability_Å³": 9.7}, "atoms_in_ωB97X-D3(BJ)_Å": "Si 0.000 0.000 0.000; C -1.273 0.779 -2.529; C -0.011 0.196 -1.880; H -2.128 0.112 -2.390; H -1.537 1.739 -2.080; H -1.145 0.933 -3.604; H 0.851 0.865 -2.050; H 0.282 -0.748 -2.358", "run_times": ["ωB97X-D3(BJ) relaxations of a neutral species, with its vibrations, and its single points in four functionals and with spin–orbit coupling, and its ions at that structure, its Hartree–Fock orbitals and its dipole in small fields, in PySCF (8 atoms): 370 s on 4 vCPUs (AMD EPYC).", "ωB97X-D3(BJ) single points of a neutral and its cation, with the neutral's Hartree–Fock orbitals and G0W0 levels, in PySCF (8 atoms): 46 s on 4 vCPUs (AMD EPYC)."]}